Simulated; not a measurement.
{"formula": "Cu2MnSbO4", "space_group": "P-3m1", "property": "band gap", "method": {"name": "HSE06, without phonons or spin–orbit coupling", "program": "dft", "known_error": "In our tests HSE06 left no gap in two magnets that are measured to have one of about 1 eV or more."}, "notes": ["The calculation keeps the crystal's symmetry, so it could miss a gap that needs orbitals or charges to order, or atoms to pair.", "The remaining notes are on the crystal's structure and ground state.", "r²SCAN+U can choose the wrong magnetic order, or give one to a crystal that really has none."], "caution": "The crystal's structure or ground state is in some doubt; see the notes after the results.", "structure": {"cell": {"a": 3.323, "c": 11.58}, "sites": [["Cu", "2d", "1/3", "2/3", 0.2339], ["Mn", "1a", 0, 0, 0], ["Sb", "1b", 0, 0, 0.5], ["O", "2d", "1/3", "2/3", 0.0796], ["O", "2d", "1/3", "2/3", 0.392]], "relaxed_in": "r²SCAN+U (U = 1.7 eV on Mn)", "starting_structure": "a calculated one from the Alexandria database"}, "values": {"band_gap_eV": 0.0, "sizes_of_the_largest_moments_within_atomic_spheres_μB": {"Mn": 3.87, "O": 0.12}}, "ground_state": {"method": "r²SCAN+U", "program": "dft", "energy_above_hull_meV_per_atom": 335, "band_gap_eV": 0.0, "band_gap_with_spin_orbit_eV": 0.0, "magnetic_order": "ferromagnetic", "kind_of_order_is_decided_in_this_method": false}, "notes_on_the_results": {"notes": ["It isn't counted as a half-metal in HSE06: the minority spin has a gap of 1.55 eV, but the Fermi level lies at or beyond its lower edge.", "The remaining notes are on the crystal's structure and ground state.", "The magnetic order is undecided, since the lowest states are too close to rank with confidence.", "The Mn ions lie on a symmetry axis and, by a rough count from the net moment, may have their d level partly filled. Uniform strains that split it led to no clearly lower state, but no run started from a Jahn–Teller distortion that alternates from ion to ion. So r²SCAN+U could have missed a gap that needs such a distortion, or an order of the orbitals or charges.", "The crystal comes out as a metal with its U, which suits insulators: a U favours moments, and an order of charges or orbitals that would open a gap can be missed."]}, "run_times": {"this_property": ["HSE06 single point with band energies, 2 runs (8 atoms, 192 k-points, bands at 7 k-points, spin-polarised): 2.5 to 3.0 min each on 16 vCPUs (AMD EPYC).", "PBEsol+U single point, 6 runs (8 atoms, 36 k-points, spin-polarised): 6 to 10 s each on 4 vCPUs (AMD EPYC), summing to 52 s.", "PBEsol+U search for the lowest filling of the orbitals (8 atoms, 36 k-points, spin-polarised, light settings): 4 s on 4 vCPUs (AMD EPYC).", "Together these used 91 vCPU-minutes."]}}